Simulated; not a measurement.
{"formula": "AsOF", "space_group": "Cc", "property": "surface energy and band edges", "of": {"face": "(1 3 0)", "terminations": ["F (out of OF), with As at 0.98 Å beneath it as cut", "As, with O (out of OF) at 0.32 Å and F at 1.02 Å beneath it as cut"]}, "method": {"name": "r²SCAN+rVV10 on a slab", "program": "dft"}, "notes": ["The cut isn't flat, but goes round some atoms.", "The cut breaks no bond between nearest neighbours.", "The slab's two sides differ, so its energy and stress are their means, and any pair of numbers is in the order of the terminations.", "The slab is bare and stoichiometric. A learned potential (PET-OMat) chose its cut.", "The remaining notes are on the crystal's structure and ground state.", "The gap in r²SCAN+rVV10 is typically 20 to 30% too narrow, by our tests."], "caution": "Some of these results are doubtful; see the notes after them.", "structure": {"cell": {"a": 4.548, "b": 9.196, "c": 4.556, "beta": 94}, "sites": [["As", "4a", 0, 0.1186, 0], ["O", "4a", 0.0351, 0.0651, 0.374], ["F", "4a", 0.1078, 0.3839, 0.4615]], "relaxed_in": "r²SCAN+rVV10", "starting_structure": "a calculated one from the Alexandria database", "slab": {"atoms": 42, "thickness_A": 17.8, "surface_cell": {"a": 4.56, "b": 8.23, "gamma": 93.3}}}, "values": {"mean_surface_energy_J_per_m2": null, "ionisation_energy_eV": null, "electron_affinity_eV": null}, "ground_state": {"method": "r²SCAN+rVV10", "program": "dft", "energy_above_hull_meV_per_atom": 0, "magnetic_order": "none"}, "notes_on_the_results": {"notes": ["As cut, the slab has an electric field inside, from a polar cut or from charge that passes between its sides, and it wasn't relaxed. Another termination of this face needn't have one. Such a field tilts a slab's levels, and makes its energy depend on its thickness. So its figures are unreliable, and none is given as a value.", "The remaining notes are on the crystal's structure and ground state.", "Learned potentials relaxed some other structures of this formula and put them higher, and DFT didn't calculate them, so one may still be lower."], "on_the_method": {"known_error": "None applies, since it gives no value."}}, "run_times": {"this_property": ["The learned potential PET-OMat, first guess at the structure, which DFT may not use (6 atoms): 11 s on 4 vCPUs (AMD EPYC).", "The learned potential PET-OMat, screening and relaxations of candidate slabs, 2 runs (at most 128 atoms): 87 s (1 face) and 5.0 min (13 faces) on 16 vCPUs (AMD EPYC).", "r²SCAN+rVV10 relaxation in a fixed cell, 2 runs (16 k-points, cell with vacuum): 12 s (18 atoms, 6 steps) and 19 s (30 atoms, 3 steps) on 16 vCPUs (AMD EPYC).", "r²SCAN+rVV10 single point, 4 runs: from 9 s (6 atoms, 150 k-points) to 22 s (18 atoms, 25 k-points, cell with vacuum) on 4 vCPUs (AMD EPYC), summing to 51 s.", "r²SCAN+rVV10 single point, 4 runs: from 11 s (30 atoms, 25 k-points, cell with vacuum) to 2.0 min (42 atoms, 84 k-points, cell with vacuum) on 16 vCPUs, summing to 3.4 min.", "r²SCAN+rVV10 single point with band energies (30 atoms, 25 k-points, bands at 38 k-points, cell with vacuum): 35 s on 16 vCPUs (AMD EPYC).", "r²SCAN+rVV10 single point with band energies, 2 runs (6 atoms, bands at 1 k-point): 5 s (48 k-points) and 7 s (90 k-points) on 4 vCPUs (AMD EPYC).", "HSE06 single point with band energies (6 atoms, 48 k-points, bands at 4 k-points): 10 s on 16 vCPUs (AMD EPYC).", "HSE06 single point (18 atoms, 9 k-points, cell with vacuum): 18 s on 16 vCPUs (AMD EPYC).", "Together these used 3.1 vCPU-hours.", "These runs were for 2 cuts of its faces together."]}}